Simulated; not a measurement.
{"step": "CH2CHCH2* + O* → CH2CHCH* + OH*", "face": "Pt(111)", "about": "Part of a network of reactions for the thermal atomic layer deposition of Pt on itself. The slab was cut from the crystal at rev-vdW-DF2's lattice (a = 3.954 Å), and is 6.8 Å thick, with its lowest 50% of atoms held. In rev-vdW-DF2's tests of this slab with Cl, CO and an adatom, a finer k-mesh than the energies' moved an energy of adsorption by up to 0.02 eV (1.5%), a wider cell (where the site was the same) by 0.03 eV (1.7%), and more held layers by 0.04 eV (2.7%), where the percentages are of those energies' mean size.", "method": "Plane-wave PAW DFT in our DFT code. rev-vdW-DF2 made the structures and vibrations, from starts that learned potentials proposed, and r²SCAN+rVV10, optB88-vdW and RPBE are single points on those structures. optB88-vdW is close kin to rev-vdW-DF2, so their agreement shows little, and RPBE has no dispersion, so it binds large fragments too weakly. A star marks what is adsorbed. Each fragment is alone in its cell on a clean face, where a film that grows is crowded and rough. Energies are electronic, with no zero-point energy unless they say so. The slab is Pt76, with its lowest 38 atoms held, in a cell of 1.29 nm² by 22.5 Å, with a dipole correction. Its k-mesh is 2×2 shifted for structures and 3×3 shifted for energies, which are extrapolated from a Gaussian smearing of 0.2 eV. Each energy had a search for lower electronic states. rev-vdW-DF2's also tested for a magnet, and the other methods have spin only where it found one. Wavenumbers are with the slab held still, so by the reduced mass the stretch of a bond to one of its atoms is too low, by up to about half where that atom is much the lighter. Reactants and products are each at their lowest found, and apart, from runs that aren't among those timed here. Atoms count as bonded within 1.22 times the sum of their covalent radii plus 0.1 Å, and hollows of different stacking aren't told apart.", "search": "The learned potential PET-MAD began 18 scans and 40 guesses with the bonds half made, and refined the lowest, which it also tried at 24 other places. Another learned potential climbed from 32 copies of the lowest tops. DFT tried 3 of the lowest paths, and a lower one may exist. Moves between sites and conformers are taken to be faster than the step. One calculator jumped between all these structures, which is the likely cause of any warning on its trajectory's energy.", "known_errors": ["Against 15 barriers of small molecules on Ru, Rh, Ir and NiAl, derived from measurements (three are those of functionals that match molecular beams, one of them RPBE), the mean absolute error was 0.41 eV (46% of the mean size) in rev-vdW-DF2, 0.50 (55%) in r²SCAN+rVV10, 0.35 (39%) in optB88-vdW and 0.16 (18%) in RPBE. On average rev-vdW-DF2 put the 7 from the gas 0.56 eV (77%) too low, the 5 splittings on the surface 0.29 eV (31%) too low and the 3 recombinations 0.28 eV (22%) too high. In rev-vdW-DF2, 29 differences between them of over 0.2 eV (0.87 on average) were 58% off, and 86% had the right sign. So rev-vdW-DF2 missed our pass mark (0.2 eV and 25%, with differences under 50% off and 85% right in sign). RPBE met it. Trends between faces are barely tested. No measured case had a halogen, a precursor or a large ligand, or was on Mo or a silicide.", "A random 162 steps were searched again on PET-MAD alone, about three times as hard and from another seed. In rev-vdW-DF2 its top was over 0.1 eV lower (about 14% of a typical barrier) in 24, and that much higher in 11. Only 10 of the lower ones were converged saddles that lead to the products, and those were at most 0.5 eV lower.", "As a test of the program alone, VASP made r²SCAN+rVV10 single points on the same structures for 1099 steps of smaller fragments without spin. Its barriers differed from our DFT code's by a mean 0.004 eV (0.6% of their mean size), and by at most 0.03."], "outcome": "The top is a saddle that was converged on DFT's forces, with a negative curvature along its mode. DFT relaxations from its two sides gave the structures before and after it. Those could stop at 0.05 eV/Å, so either may be a shelf and no true minimum.", "top_above_the_reactants_eV": {"rev-vdW-DF2": 1.51, "r²SCAN+rVV10": 1.68, "optB88-vdW": 1.51, "RPBE": 1.47, "range": "0.21 eV, 14% of their mean size (0.17 eV without RPBE)"}, "reaction_energy_eV": {"rev-vdW-DF2": 0.16, "r²SCAN+rVV10": 0.16, "optB88-vdW": 0.22, "RPBE": 0.15, "range": "0.07 eV, 41% of their mean size (0.06 eV without RPBE)", "signs": "agree"}, "rates": {"about": "By transition-state theory, at kT/h over the highest in free energy of the top and the two sides, with no tunnelling, diffusion or count of equivalent paths. Where two fragments meet, a constant is per site, and is to be multiplied by both coverages. The adsorbate's atoms vibrate harmonically on a rigid slab, with imaginary modes and those under 50 cm⁻¹ raised to that, which understates the entropy of what is loosely bound.", "°C": [200, 300, 400], "forward": {"rev-vdW-DF2_zero_point_change_to_the_top_eV": -0.16, "rev-vdW-DF2_prefactor_over_the_top_at_300_°C_per_s": "2.5e+13", "log10_rate_constant_per_s": {"rev-vdW-DF2": [-1.1, 1.5, 3.4], "r²SCAN+rVV10": [-2.8, 0.1, 2.1], "optB88-vdW": [-1.1, 1.5, 3.4], "RPBE": [-0.6, 1.9, 3.7], "range": [2.2, 1.8, 1.6], "range_without_RPBE": [1.7, 1.4, 1.3]}}, "backward": {"rev-vdW-DF2_zero_point_change_to_the_top_eV": -0.13, "rev-vdW-DF2_prefactor_over_the_top_at_300_°C_per_s": "2.3e+13", "log10_rate_constant_per_s": {"rev-vdW-DF2": [0.2, 2.6, 4.2], "r²SCAN+rVV10": [-1.4, 1.2, 3.0], "optB88-vdW": [0.9, 3.1, 4.7], "RPBE": [0.6, 2.9, 4.5], "range": [2.3, 1.9, 1.7], "range_without_RPBE": [2.3, 1.9, 1.7]}}}, "in_rev-vdW-DF2": {"apart": {"CH2CHCH2*": "C to 1 Pt (×3)", "O*": "O to 3 Pt", "CH2CHCH*": "C to 2 Pt; C to 1 Pt (×2)", "OH*": "O to 2 Pt"}, "along_the_path": {"before": {"eV_against_the_top_on_the_structures_mesh": -1.0, "parting_C1–H2_Å": 1.09, "forming_H2–O9_Å": 2.38, "bonded": "C to 1 Pt (×3); O to 3 Pt"}, "top": {"eV_against_the_top_on_the_structures_mesh": 0.0, "parting_C1–H2_Å": 1.36, "forming_H2–O9_Å": 1.26, "bonded": "C to 1 Pt (×2); O to 2 Pt"}, "after": {"eV_against_the_top_on_the_structures_mesh": -0.69, "parting_C1–H2_Å": 2.06, "forming_H2–O9_Å": 0.99, "bonded": "C to 1 Pt (×2); O to 2 Pt"}}, "at_the_top": {"bonds_to_the_slab_Å": {"C1–Pt(s)": [2.08], "C6–Pt(s)": [2.11], "O9–Pt(s)": [2.05, 2.07]}, "own_bonds_Å": {"C1–H2": 1.36, "C1–H3": 1.1, "C1–C4": 1.4, "C4–H5": 1.1, "C4–C6": 1.45, "C6–H7": 1.1, "C6–H8": 1.09}, "bader_charge_e": -0.48, "bader_charges_e": {"C1": -0.23, "H2": 0.4, "H3": 0.04, "C4": -0.02, "H5": 0.06, "C6": -0.06, "H7": 0.07, "H8": 0.04, "O9": -0.78}, "work_function_eV": {"clean": 5.95, "with_it": 5.41}, "d_band_centre_of_the_bonded_atoms_when_clean_eV": -2.18, "largest_move_of_a_slab_atom_Å": 0.15, "wavenumbers_cm-1": "1390i 100 136 166 200 315 404 438 474 492 568 728 781 884 966 1010 1051 1125 1168 1221 1310 1407 1421 2948 2982 3023 3049", "structure_Å": "C1 0.00 0.00 2.09; H2 -1.35 -0.08 1.92; H3 0.34 0.93 2.56; C4 0.61 -1.18 2.53; H5 1.46 -1.10 3.22; C6 0.13 -2.51 2.22; H7 -0.94 -2.64 2.40; H8 0.72 -3.32 2.67; O9 -2.55 -0.17 1.55; Pt(s) -0.01 0.12 0.02; Pt(s) 0.16 -2.71 0.12; Pt(s) -2.52 -1.61 0.06; Pt(s) -2.82 1.24 0.08"}}, "run_times": ["a search for a fragment's poses with the learned potential PET-MAD (84 atoms): 366 s on 16 vCPUs (Intel Xeon).", "a search for a step's saddles with the learned potential PET-MAD (85 atoms): 1,675 s on 16 vCPUs (AMD EPYC).", "rev-vdW-DF2 search for a saddle and its ends in our DFT code, with the learned potential PET-MAD choosing the steps, 2 runs (85 atoms): 684 to 839 s each on 16 vCPUs (AMD EPYC).", "rev-vdW-DF2 relaxation of a slab in our DFT code (76 atoms): 85 s on 16 vCPUs (Intel Xeon).", "rev-vdW-DF2 single point on a slab in our DFT code, with a search for lower electronic states, 3 runs (76 to 85 atoms): 46 to 482 s each on 16 vCPUs (AMD EPYC, Intel Xeon).", "r²SCAN+rVV10 single point on a slab in our DFT code, with a search for lower electronic states, 2 runs (76 to 85 atoms): 208 to 467 s each on 16 vCPUs (AMD EPYC, Intel Xeon).", "optB88-vdW single point on a slab in our DFT code, with a search for lower electronic states, 2 runs (76 to 85 atoms): 71 to 83 s each on 16 vCPUs (AMD EPYC).", "RPBE single point on a slab in our DFT code, with a search for lower electronic states, 2 runs (76 to 85 atoms): 78 to 90 s each on 16 vCPUs (AMD EPYC).", "searches for saddles and their ends with a learned potential, and not DFT (85 atoms): 12 s on one shared H100.", "rev-vdW-DF2 force constants of an adsorbate by finite differences in our DFT code, 2 runs (85 atoms): 508 to 795 s each on 16 vCPUs (AMD EPYC, Intel Xeon)."]}